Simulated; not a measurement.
{"series": "Wet etching of SiH(SiH₃)₂–SiH₃, with 3 further water molecules", "what_changes": "the etchant", "about": "These values are gathered from the members' own records, and the series may have further members that aren't given here. A pair of members is compared in the methods that have both. The methods disagree on it if two put it in opposite orders, each by more than any stated margin, and it's otherwise too close to tell if one is within that margin. Signs are counted likewise. A percentage is null where the mean size is within the margin. Agreement between methods doesn't show that they're right.", "quantities": [{"quantity": "the free-energy barrier at 25 °C, in kJ/mol, as the largest rise from the separate reactants, their complex or an intermediate", "methods_and_checks": ["Each cluster is a free molecule, whose name gives the bond that breaks after a dash, or as atoms 1 and 2 of its SMILES, and one step's rate isn't a film's etch rate. The functionals' values are def2-TZVPD single points by PySCF 2.15.1, in SMD water unless another continuum is named, on B3LYP-D4's structures, which a learned potential proposed, and with B3LYP-D4's vibrations. Any CCSD(T) is Psi4 1.11's DLPNO, with MP2's correction to the basis limit and ωB97M-V's solvation. The separate reactants are the cluster alone, and the etchant with its waters, each at 1 mol/L but for water, which is pure. Every method's barrier is along the path whose top is the lowest found by ωB97M-V, though it may start from a minimum beside that path, and every method's highest free energy is on that same path, which needn't be the lowest by the other methods. These calculations missed their check against measurements. ωB97M-V's barriers are 13 kJ/mol (17%) off on average for molecules in water, and order 49 of 53 clearly different pairs rightly, but its differences are about as far off as the measured ones are large. Against films' etch rates it's 27 kJ/mol (30%) off for Si, Ge and their compounds, and 44 (54%) too low for metals' oxides. It orders only 24 of 35 clear pairs of films rightly, and wrongly makes nitride faster than silica in dilute HF, and Ge slower than Si in H₂O₂.", {"for": ["OH⁻", "H₃O⁺ (hydrolysis)", "water, helped by HF", "water, helped by F⁻", "water, helped by H₃PO₄", "water, helped by NH₃", "water, helped by ethylenediamine", "OH⁻ with N(CH₃)₄⁺"], "about": "Water's own path also runs in such a bath, so a barrier above water's doesn't mean that this etchant slows the step."}, {"for": ["H₃O⁺ (hydrolysis)"], "about": "H₃O⁺ has to stay beside the bond, and one of its own few waters attacks, so its barrier is probably higher than in a bath. "}, {"for": ["two HF", "HF with H₃O⁺", "F⁻ with NH₄⁺", "HF₂⁻ with NH₄⁺", "HF with HCl", "HF with acetic acid", "HCl", "OH⁻ with N(CH₃)₄⁺", "H₂O₂ with H₃O⁺, as an oxidant", "H₂O₂ with HF, as an oxidant", "H₂O₂ with F⁻, as an oxidant", "H₂O₂ with NH₃, as an oxidant", "H₂O₂ with HCl, as an oxidant", "peracetic acid with HF, as an oxidant", "H₂SO₅, as an oxidant"], "about": "The etchant's parts start together, and the cost of bringing them together from a dilute bath is left out."}, {"for": ["H₂O₂, as an oxidant", "HO₂⁻, as an oxidant", "peracetic acid, as an oxidant", "H₂O₂ with H₃O⁺, as an oxidant", "H₂O₂ with HF, as an oxidant", "H₂O₂ with F⁻, as an oxidant", "H₂O₂ with NH₃, as an oxidant", "H₂O₂ with HCl, as an oxidant", "peracetic acid with HF, as an oxidant", "H₂SO₅, as an oxidant"], "about": "In our oxidations by peroxides, ωB97M-V is on average 14 kJ/mol (about 12% of the barrier) above CCSD(T) at 100 highest saddles whose O–O is over 1.7 Å, by up to 49, but on average level with it at 292 shorter ones. So a barrier with a long O–O is probably too high, and its choice between two mechanisms with unlike O–O lengths is unreliable."}, {"for": ["H₂O₂, as an oxidant", "HO₂⁻, as an oxidant", "peracetic acid, as an oxidant", "H₂O₂ with H₃O⁺, as an oxidant", "H₂O₂ with HF, as an oxidant", "H₂O₂ with F⁻, as an oxidant", "H₂O₂ with NH₃, as an oxidant", "H₂O₂ with HCl, as an oxidant", "peracetic acid with HF, as an oxidant", "H₂SO₅, as an oxidant", "HOCl, as an oxidant", "ClO⁻, as an oxidant", "Cl₂, as an oxidant"], "about": "The products' complex is the lowest oxidised form that was found, which may lie further steps beyond the last saddle."}, {"for": ["HOCl, as an oxidant", "ClO⁻, as an oxidant"], "about": "The search sought only the transfer of the oxidant's O, and not of its Cl, which may be much faster."}], "members": [{"member": "water", "note": "Direct.", "ωB97M-V": 141.2, "PBE0-D3(BJ)": 137.1, "r²SCAN-D4": 138.1, "LC-ωPBE-D3(BJ)": 153.4, "CCSD(T)": 157.1, "ωB97M-V in C-PCM": 154.7}, {"member": "OH⁻", "note": "Associative.", "ωB97M-V": 56.9, "PBE0-D3(BJ)": 61.0, "r²SCAN-D4": 58.8, "LC-ωPBE-D3(BJ)": 75.2, "CCSD(T)": 63.8, "ωB97M-V in C-PCM": 48.9}, {"member": "H₃O⁺ (hydrolysis)", "note": "Direct.", "PBE0-D3(BJ)": 187.5, "r²SCAN-D4": 183.6, "LC-ωPBE-D3(BJ)": 198.7, "CCSD(T)": 208.4, "ωB97M-V in C-PCM": 200.2}, {"member": "HF", "note": "Direct.", "ωB97M-V": 119.2, "PBE0-D3(BJ)": 125.9, "r²SCAN-D4": 120.8, "LC-ωPBE-D3(BJ)": 132.0, "CCSD(T)": 135.5, "ωB97M-V in C-PCM": 129.0}, {"member": "F⁻", "note": "Associative.", "ωB97M-V": 109.8, "PBE0-D3(BJ)": 120.0, "r²SCAN-D4": 115.2, "LC-ωPBE-D3(BJ)": 131.1, "CCSD(T)": 126.1, "ωB97M-V in C-PCM": 103.0}, {"member": "HF₂⁻", "note": "Associative.", "ωB97M-V": 118.3, "PBE0-D3(BJ)": 127.9, "r²SCAN-D4": 119.4, "LC-ωPBE-D3(BJ)": 137.2, "CCSD(T)": 135.3, "ωB97M-V in C-PCM": 118.2}, {"member": "two HF", "note": "Associative. Its zero leaves out the coming together of HF and HF from a dilute bath, whose free energy is +4 kJ/mol by ωB97M-V at 1 mol/L, from three waters round each.", "ωB97M-V": 133.0, "PBE0-D3(BJ)": 139.8, "r²SCAN-D4": 133.3, "LC-ωPBE-D3(BJ)": 148.6, "CCSD(T)": 148.9, "ωB97M-V in C-PCM": 147.7}, {"member": "H₂F₃⁻", "note": "Associative.", "ωB97M-V": 111.2, "PBE0-D3(BJ)": 119.7, "r²SCAN-D4": 110.4, "LC-ωPBE-D3(BJ)": 128.8, "ωB97M-V in C-PCM": 122.0}, {"member": "HF with H₃O⁺", "note": "Associative. Its zero leaves out the coming together of HF and H₃O⁺ from a dilute bath, whose free energy is +21 kJ/mol by ωB97M-V at 1 mol/L, from three waters round each.", "ωB97M-V": 145.8, "PBE0-D3(BJ)": 154.3, "r²SCAN-D4": 152.4, "LC-ωPBE-D3(BJ)": 162.4, "ωB97M-V in C-PCM": 174.1}, {"member": "F⁻ with NH₄⁺", "note": "Associative. Its zero leaves out the coming together of F⁻ and NH₄⁺ from a dilute bath, whose free energy is −6 kJ/mol by ωB97M-V at 1 mol/L, from three waters round each.", "ωB97M-V": 130.6, "PBE0-D3(BJ)": 141.7, "r²SCAN-D4": 142.0, "LC-ωPBE-D3(BJ)": 153.2, "ωB97M-V in C-PCM": 124.9}, {"member": "HF₂⁻ with NH₄⁺", "note": "Associative. Its zero leaves out the coming together of HF₂⁻ and NH₄⁺ from a dilute bath, whose free energy is +11 kJ/mol by ωB97M-V at 1 mol/L, from three waters round each.", "ωB97M-V": 122.9, "PBE0-D3(BJ)": 127.6, "r²SCAN-D4": 120.6, "LC-ωPBE-D3(BJ)": 134.2, "ωB97M-V in C-PCM": 131.5}, {"member": "HF with HCl", "note": "Direct. Its zero leaves out the coming together of Cl⁻, H₃O⁺ and HF from a dilute bath, whose free energy is +45 kJ/mol by ωB97M-V at 1 mol/L, from three waters round each.", "ωB97M-V": 129.5, "PBE0-D3(BJ)": 133.8, "r²SCAN-D4": 131.5, "LC-ωPBE-D3(BJ)": 142.0, "CCSD(T)": 138.3, "ωB97M-V in C-PCM": 142.2}, {"member": "HF with acetic acid", "note": "Associative. Its zero leaves out the coming together of C₂H₄O₂ and HF from a dilute bath, whose free energy is +5 kJ/mol by ωB97M-V at 1 mol/L, from three waters round each.", "ωB97M-V": 124.5, "PBE0-D3(BJ)": 130.4, "r²SCAN-D4": 124.0, "LC-ωPBE-D3(BJ)": 137.6, "ωB97M-V in C-PCM": 136.3}, {"member": "water, helped by HF", "note": "Direct.", "ωB97M-V": 153.6, "PBE0-D3(BJ)": 151.3, "r²SCAN-D4": 147.7, "LC-ωPBE-D3(BJ)": 162.9, "CCSD(T)": 175.3, "ωB97M-V in C-PCM": 166.7}, {"member": "water, helped by F⁻", "note": "Associative.", "ωB97M-V": 140.4, "PBE0-D3(BJ)": 137.2, "r²SCAN-D4": 137.5, "LC-ωPBE-D3(BJ)": 158.0, "CCSD(T)": 152.7, "ωB97M-V in C-PCM": 132.9}, {"member": "H₃PO₄", "note": "Direct.", "ωB97M-V": 146.4, "PBE0-D3(BJ)": 146.9, "r²SCAN-D4": 145.3, "LC-ωPBE-D3(BJ)": 155.0, "ωB97M-V in C-PCM": 151.4}, {"member": "water, helped by H₃PO₄", "note": "Associative.", "ωB97M-V": 161.7, "PBE0-D3(BJ)": 161.4, "r²SCAN-D4": 158.9, "LC-ωPBE-D3(BJ)": 171.1, "ωB97M-V in C-PCM": 171.3}, {"member": "HCl", "note": "Direct. Its zero leaves out the coming together of Cl⁻ and H₃O⁺ from a dilute bath, whose free energy is +22 kJ/mol by ωB97M-V at 1 mol/L, from three waters round each.", "ωB97M-V": 138.6, "PBE0-D3(BJ)": 141.8, "r²SCAN-D4": 144.5, "LC-ωPBE-D3(BJ)": 146.7, "CCSD(T)": 148.7, "ωB97M-V in C-PCM": 147.6}, {"member": "NH₃", "note": "Direct.", "ωB97M-V": 150.5, "PBE0-D3(BJ)": 147.6, "r²SCAN-D4": 146.8, "LC-ωPBE-D3(BJ)": 160.7, "CCSD(T)": 158.2, "ωB97M-V in C-PCM": 152.7}, {"member": "water, helped by NH₃", "note": "Associative.", "ωB97M-V": 101.9, "PBE0-D3(BJ)": 100.0, "r²SCAN-D4": 99.3, "LC-ωPBE-D3(BJ)": 113.3, "ωB97M-V in C-PCM": 105.8}, {"member": "water, helped by ethylenediamine", "note": "Associative.", "ωB97M-V": 81.4, "PBE0-D3(BJ)": 72.6, "r²SCAN-D4": 70.8, "LC-ωPBE-D3(BJ)": 87.6, "ωB97M-V in C-PCM": 82.4}, {"member": "OH⁻ with N(CH₃)₄⁺", "note": "Associative. Its zero leaves out the coming together of C₄H₁₂N⁺ and OH⁻ from a dilute bath, whose free energy is +6 kJ/mol by ωB97M-V at 1 mol/L, from three waters round each.", "ωB97M-V": 52.0, "PBE0-D3(BJ)": 60.2, "r²SCAN-D4": 61.6, "LC-ωPBE-D3(BJ)": 72.5, "ωB97M-V in C-PCM": 37.6}, {"member": "NH₂O⁻", "note": "Associative.", "ωB97M-V": 73.3, "PBE0-D3(BJ)": 88.3, "r²SCAN-D4": 78.1, "LC-ωPBE-D3(BJ)": 93.2, "CCSD(T)": 91.1, "ωB97M-V in C-PCM": 66.2}, {"member": "HO₂⁻, keeping its O–O bond", "note": "Associative.", "ωB97M-V": 96.9, "PBE0-D3(BJ)": 96.0, "r²SCAN-D4": 88.2, "LC-ωPBE-D3(BJ)": 116.9, "CCSD(T)": 105.3, "ωB97M-V in C-PCM": 91.7}, {"member": "H₂O₂, as an oxidant", "note": "Oxidation in several steps.", "ωB97M-V": 132.2, "PBE0-D3(BJ)": 118.8, "r²SCAN-D4": 86.1, "LC-ωPBE-D3(BJ)": 152.5, "CCSD(T)": 137.5, "ωB97M-V in C-PCM": 139.4}, {"member": "HO₂⁻, as an oxidant", "note": "Oxidation in several steps.", "ωB97M-V": 53.9, "PBE0-D3(BJ)": 49.8, "r²SCAN-D4": 42.6, "LC-ωPBE-D3(BJ)": 78.0, "CCSD(T)": 50.3, "ωB97M-V in C-PCM": 46.9}, {"member": "peracetic acid, as an oxidant", "note": "Oxidation in one step.", "ωB97M-V": 108.2, "PBE0-D3(BJ)": 95.0, "r²SCAN-D4": 67.4, "LC-ωPBE-D3(BJ)": 125.2, "CCSD(T)": 110.8, "ωB97M-V in C-PCM": 121.2}, {"member": "H₂O₂ with H₃O⁺, as an oxidant", "note": "Oxidation in one step. Its zero leaves out the coming together of H₂O₂ and H₃O⁺ from a dilute bath, whose free energy is +17 kJ/mol by ωB97M-V at 1 mol/L, from three waters round each. Its record lists a doubt.", "ωB97M-V": 141.1, "PBE0-D3(BJ)": 133.4, "LC-ωPBE-D3(BJ)": 157.5, "ωB97M-V in C-PCM": 155.3}, {"member": "H₂O₂ with HF, as an oxidant", "note": "Oxidation in several steps. Its zero leaves out the coming together of HF and H₂O₂ from a dilute bath, whose free energy is +10 kJ/mol by ωB97M-V at 1 mol/L, from three waters round each.", "ωB97M-V": 124.2, "PBE0-D3(BJ)": 112.4, "LC-ωPBE-D3(BJ)": 141.6, "ωB97M-V in C-PCM": 135.1}, {"member": "H₂O₂ with F⁻, as an oxidant", "note": "Oxidation in several steps. Its zero leaves out the coming together of F⁻ and H₂O₂ from a dilute bath, whose free energy is −6 kJ/mol by ωB97M-V at 1 mol/L, from three waters round each.", "ωB97M-V": 124.2, "PBE0-D3(BJ)": 109.5, "r²SCAN-D4": 77.0, "LC-ωPBE-D3(BJ)": 154.6, "ωB97M-V in C-PCM": 115.3}, {"member": "H₂O₂ with NH₃, as an oxidant", "note": "Oxidation in several steps. Its zero leaves out the coming together of NH₃ and H₂O₂ from a dilute bath, whose free energy is +3 kJ/mol by ωB97M-V at 1 mol/L, from three waters round each.", "ωB97M-V": 87.3, "PBE0-D3(BJ)": 77.0, "r²SCAN-D4": 51.4, "LC-ωPBE-D3(BJ)": 114.4, "ωB97M-V in C-PCM": 94.0}, {"member": "H₂O₂ with HCl, as an oxidant", "note": "Oxidation in one step. Its zero leaves out the coming together of Cl⁻, H₃O⁺ and H₂O₂ from a dilute bath, whose free energy is +42 kJ/mol by ωB97M-V at 1 mol/L, from three waters round each. Its record lists a doubt.", "ωB97M-V": 142.0, "PBE0-D3(BJ)": 128.1, "r²SCAN-D4": 96.0, "LC-ωPBE-D3(BJ)": 162.4, "ωB97M-V in C-PCM": 154.1}, {"member": "peracetic acid with HF, as an oxidant", "note": "Oxidation in one step. Its zero leaves out the coming together of C₂H₄O₃ and HF from a dilute bath, whose free energy is +7 kJ/mol by ωB97M-V at 1 mol/L, from three waters round each.", "ωB97M-V": 119.1, "PBE0-D3(BJ)": 108.1, "r²SCAN-D4": 81.5, "LC-ωPBE-D3(BJ)": 137.1, "ωB97M-V in C-PCM": 123.5}, {"member": "H₂SO₅, as an oxidant", "note": "Oxidation in one step. Its zero leaves out the coming together of HSO₅⁻ and H₃O⁺ from a dilute bath, whose free energy is +20 kJ/mol by ωB97M-V at 1 mol/L, from three waters round each.", "ωB97M-V": 136.0, "PBE0-D3(BJ)": 114.6, "r²SCAN-D4": 81.7, "LC-ωPBE-D3(BJ)": 155.6, "ωB97M-V in C-PCM": 143.9}, {"member": "HOCl, as an oxidant", "note": "Oxidation in one step.", "ωB97M-V": 107.3, "PBE0-D3(BJ)": 91.4, "r²SCAN-D4": 67.0, "LC-ωPBE-D3(BJ)": 123.7, "CCSD(T)": 112.4, "ωB97M-V in C-PCM": 119.3}, {"member": "ClO⁻, as an oxidant", "note": "Oxidation in one step. Its record lists a doubt.", "ωB97M-V": 55.6, "PBE0-D3(BJ)": 52.1, "r²SCAN-D4": 37.8, "LC-ωPBE-D3(BJ)": 77.2, "CCSD(T)": 56.3, "ωB97M-V in C-PCM": 57.0}, {"member": "Cl₂, as an oxidant", "note": "Oxidation in one step.", "ωB97M-V": 99.1, "PBE0-D3(BJ)": 77.7, "r²SCAN-D4": 66.3, "LC-ωPBE-D3(BJ)": 112.3, "CCSD(T)": 99.0, "ωB97M-V in C-PCM": 104.4}]}, {"quantity": "the path's highest free energy above the separate reactants at 25 °C, in kJ/mol", "methods_and_checks": ["Each cluster is a free molecule, whose name gives the bond that breaks after a dash, or as atoms 1 and 2 of its SMILES, and one step's rate isn't a film's etch rate. The functionals' values are def2-TZVPD single points by PySCF 2.15.1, in SMD water unless another continuum is named, on B3LYP-D4's structures, which a learned potential proposed, and with B3LYP-D4's vibrations. Any CCSD(T) is Psi4 1.11's DLPNO, with MP2's correction to the basis limit and ωB97M-V's solvation. The separate reactants are the cluster alone, and the etchant with its waters, each at 1 mol/L but for water, which is pure. Every method's barrier is along the path whose top is the lowest found by ωB97M-V, though it may start from a minimum beside that path, and every method's highest free energy is on that same path, which needn't be the lowest by the other methods. These calculations missed their check against measurements. ωB97M-V's barriers are 13 kJ/mol (17%) off on average for molecules in water, and order 49 of 53 clearly different pairs rightly, but its differences are about as far off as the measured ones are large. Against films' etch rates it's 27 kJ/mol (30%) off for Si, Ge and their compounds, and 44 (54%) too low for metals' oxides. It orders only 24 of 35 clear pairs of films rightly, and wrongly makes nitride faster than silica in dilute HF, and Ge slower than Si in H₂O₂.", {"for": ["OH⁻", "H₃O⁺ (hydrolysis)", "water, helped by HF", "water, helped by F⁻", "water, helped by H₃PO₄", "water, helped by NH₃", "water, helped by ethylenediamine", "OH⁻ with N(CH₃)₄⁺"], "about": "Water's own path also runs in such a bath, so a barrier above water's doesn't mean that this etchant slows the step."}, {"for": ["H₃O⁺ (hydrolysis)"], "about": "H₃O⁺ has to stay beside the bond, and one of its own few waters attacks, so its barrier is probably higher than in a bath. "}, {"for": ["two HF", "HF with H₃O⁺", "F⁻ with NH₄⁺", "HF₂⁻ with NH₄⁺", "HF with HCl", "HF with acetic acid", "HCl", "OH⁻ with N(CH₃)₄⁺", "H₂O₂ with H₃O⁺, as an oxidant", "H₂O₂ with HF, as an oxidant", "H₂O₂ with F⁻, as an oxidant", "H₂O₂ with NH₃, as an oxidant", "H₂O₂ with HCl, as an oxidant", "peracetic acid with HF, as an oxidant", "H₂SO₅, as an oxidant"], "about": "The etchant's parts start together, and the cost of bringing them together from a dilute bath is left out."}, {"for": ["H₂O₂, as an oxidant", "HO₂⁻, as an oxidant", "peracetic acid, as an oxidant", "H₂O₂ with H₃O⁺, as an oxidant", "H₂O₂ with HF, as an oxidant", "H₂O₂ with F⁻, as an oxidant", "H₂O₂ with NH₃, as an oxidant", "H₂O₂ with HCl, as an oxidant", "peracetic acid with HF, as an oxidant", "H₂SO₅, as an oxidant"], "about": "In our oxidations by peroxides, ωB97M-V is on average 14 kJ/mol (about 12% of the barrier) above CCSD(T) at 100 highest saddles whose O–O is over 1.7 Å, by up to 49, but on average level with it at 292 shorter ones. So a barrier with a long O–O is probably too high, and its choice between two mechanisms with unlike O–O lengths is unreliable."}, {"for": ["H₂O₂, as an oxidant", "HO₂⁻, as an oxidant", "peracetic acid, as an oxidant", "H₂O₂ with H₃O⁺, as an oxidant", "H₂O₂ with HF, as an oxidant", "H₂O₂ with F⁻, as an oxidant", "H₂O₂ with NH₃, as an oxidant", "H₂O₂ with HCl, as an oxidant", "peracetic acid with HF, as an oxidant", "H₂SO₅, as an oxidant", "HOCl, as an oxidant", "ClO⁻, as an oxidant", "Cl₂, as an oxidant"], "about": "The products' complex is the lowest oxidised form that was found, which may lie further steps beyond the last saddle."}, {"for": ["HOCl, as an oxidant", "ClO⁻, as an oxidant"], "about": "The search sought only the transfer of the oxidant's O, and not of its Cl, which may be much faster."}], "members": [{"member": "water", "ωB97M-V": 141.2, "PBE0-D3(BJ)": 137.1, "r²SCAN-D4": 138.1, "LC-ωPBE-D3(BJ)": 153.4, "CCSD(T)": 157.1, "ωB97M-V in C-PCM": 154.7}, {"member": "OH⁻", "ωB97M-V": 56.9, "PBE0-D3(BJ)": 61.0, "r²SCAN-D4": 58.8, "LC-ωPBE-D3(BJ)": 75.2, "CCSD(T)": 63.8, "ωB97M-V in C-PCM": 48.9}, {"member": "H₃O⁺ (hydrolysis)", "PBE0-D3(BJ)": 187.5, "r²SCAN-D4": 183.6, "LC-ωPBE-D3(BJ)": 198.7, "CCSD(T)": 208.4, "ωB97M-V in C-PCM": 200.2}, {"member": "HF", "ωB97M-V": 119.2, "PBE0-D3(BJ)": 125.9, "r²SCAN-D4": 120.8, "LC-ωPBE-D3(BJ)": 132.0, "CCSD(T)": 135.5, "ωB97M-V in C-PCM": 129.0}, {"member": "F⁻", "ωB97M-V": 109.8, "PBE0-D3(BJ)": 120.0, "r²SCAN-D4": 115.2, "LC-ωPBE-D3(BJ)": 131.1, "CCSD(T)": 126.1, "ωB97M-V in C-PCM": 103.0}, {"member": "HF₂⁻", "ωB97M-V": 118.3, "PBE0-D3(BJ)": 127.9, "r²SCAN-D4": 119.4, "LC-ωPBE-D3(BJ)": 137.2, "CCSD(T)": 135.3, "ωB97M-V in C-PCM": 118.2}, {"member": "two HF", "ωB97M-V": 133.0, "PBE0-D3(BJ)": 139.8, "r²SCAN-D4": 133.3, "LC-ωPBE-D3(BJ)": 148.6, "CCSD(T)": 148.9, "ωB97M-V in C-PCM": 147.7}, {"member": "H₂F₃⁻", "ωB97M-V": 111.2, "PBE0-D3(BJ)": 119.7, "r²SCAN-D4": 110.4, "LC-ωPBE-D3(BJ)": 128.8, "ωB97M-V in C-PCM": 122.0}, {"member": "HF with H₃O⁺", "ωB97M-V": 145.8, "PBE0-D3(BJ)": 154.3, "r²SCAN-D4": 152.4, "LC-ωPBE-D3(BJ)": 162.4, "ωB97M-V in C-PCM": 174.1}, {"member": "F⁻ with NH₄⁺", "ωB97M-V": 130.6, "PBE0-D3(BJ)": 141.7, "r²SCAN-D4": 142.0, "LC-ωPBE-D3(BJ)": 153.2, "ωB97M-V in C-PCM": 124.9}, {"member": "HF₂⁻ with NH₄⁺", "ωB97M-V": 122.9, "PBE0-D3(BJ)": 127.6, "r²SCAN-D4": 120.6, "LC-ωPBE-D3(BJ)": 134.2, "ωB97M-V in C-PCM": 131.5}, {"member": "HF with HCl", "ωB97M-V": 129.5, "PBE0-D3(BJ)": 133.8, "r²SCAN-D4": 131.5, "LC-ωPBE-D3(BJ)": 142.0, "CCSD(T)": 138.3, "ωB97M-V in C-PCM": 142.2}, {"member": "HF with acetic acid", "ωB97M-V": 124.5, "PBE0-D3(BJ)": 130.4, "r²SCAN-D4": 124.0, "LC-ωPBE-D3(BJ)": 137.6, "ωB97M-V in C-PCM": 136.3}, {"member": "water, helped by HF", "ωB97M-V": 153.6, "PBE0-D3(BJ)": 151.3, "r²SCAN-D4": 147.7, "LC-ωPBE-D3(BJ)": 162.9, "CCSD(T)": 175.3, "ωB97M-V in C-PCM": 166.7}, {"member": "water, helped by F⁻", "ωB97M-V": 140.4, "PBE0-D3(BJ)": 137.2, "r²SCAN-D4": 137.5, "LC-ωPBE-D3(BJ)": 158.0, "CCSD(T)": 152.7, "ωB97M-V in C-PCM": 132.9}, {"member": "H₃PO₄", "ωB97M-V": 146.4, "PBE0-D3(BJ)": 146.9, "r²SCAN-D4": 145.3, "LC-ωPBE-D3(BJ)": 155.0, "ωB97M-V in C-PCM": 151.4}, {"member": "water, helped by H₃PO₄", "ωB97M-V": 161.7, "PBE0-D3(BJ)": 161.4, "r²SCAN-D4": 158.9, "LC-ωPBE-D3(BJ)": 171.1, "ωB97M-V in C-PCM": 171.3}, {"member": "HCl", "ωB97M-V": 138.6, "PBE0-D3(BJ)": 141.8, "r²SCAN-D4": 144.5, "LC-ωPBE-D3(BJ)": 146.7, "CCSD(T)": 148.7, "ωB97M-V in C-PCM": 147.6}, {"member": "NH₃", "ωB97M-V": 150.5, "PBE0-D3(BJ)": 147.6, "r²SCAN-D4": 146.8, "LC-ωPBE-D3(BJ)": 160.7, "CCSD(T)": 158.2, "ωB97M-V in C-PCM": 152.7}, {"member": "water, helped by NH₃", "ωB97M-V": 101.9, "PBE0-D3(BJ)": 100.0, "r²SCAN-D4": 99.3, "LC-ωPBE-D3(BJ)": 113.3, "ωB97M-V in C-PCM": 105.8}, {"member": "water, helped by ethylenediamine", "ωB97M-V": 81.4, "PBE0-D3(BJ)": 72.6, "r²SCAN-D4": 70.8, "LC-ωPBE-D3(BJ)": 87.6, "ωB97M-V in C-PCM": 82.4}, {"member": "OH⁻ with N(CH₃)₄⁺", "ωB97M-V": 52.0, "PBE0-D3(BJ)": 60.2, "r²SCAN-D4": 61.6, "LC-ωPBE-D3(BJ)": 72.5, "ωB97M-V in C-PCM": 37.6}, {"member": "NH₂O⁻", "ωB97M-V": 73.3, "PBE0-D3(BJ)": 88.3, "r²SCAN-D4": 78.1, "LC-ωPBE-D3(BJ)": 93.2, "CCSD(T)": 91.1, "ωB97M-V in C-PCM": 66.2}, {"member": "HO₂⁻, keeping its O–O bond", "ωB97M-V": 96.9, "PBE0-D3(BJ)": 96.0, "r²SCAN-D4": 88.2, "LC-ωPBE-D3(BJ)": 116.9, "CCSD(T)": 105.3, "ωB97M-V in C-PCM": 91.7}, {"member": "H₂O₂, as an oxidant", "ωB97M-V": 132.2, "PBE0-D3(BJ)": 118.8, "r²SCAN-D4": 86.1, "LC-ωPBE-D3(BJ)": 152.5, "CCSD(T)": 137.5, "ωB97M-V in C-PCM": 139.4}, {"member": "HO₂⁻, as an oxidant", "ωB97M-V": 53.9, "PBE0-D3(BJ)": 49.8, "r²SCAN-D4": 42.6, "LC-ωPBE-D3(BJ)": 78.0, "CCSD(T)": 50.3, "ωB97M-V in C-PCM": 46.9}, {"member": "peracetic acid, as an oxidant", "ωB97M-V": 108.2, "PBE0-D3(BJ)": 95.0, "r²SCAN-D4": 67.4, "LC-ωPBE-D3(BJ)": 125.2, "CCSD(T)": 110.8, "ωB97M-V in C-PCM": 121.2}, {"member": "H₂O₂ with H₃O⁺, as an oxidant", "ωB97M-V": 141.1, "PBE0-D3(BJ)": 133.4, "LC-ωPBE-D3(BJ)": 157.5, "ωB97M-V in C-PCM": 155.3}, {"member": "H₂O₂ with HF, as an oxidant", "ωB97M-V": 124.2, "PBE0-D3(BJ)": 112.4, "LC-ωPBE-D3(BJ)": 141.6, "ωB97M-V in C-PCM": 135.1}, {"member": "H₂O₂ with F⁻, as an oxidant", "ωB97M-V": 124.2, "PBE0-D3(BJ)": 109.5, "r²SCAN-D4": 77.0, "LC-ωPBE-D3(BJ)": 154.6, "ωB97M-V in C-PCM": 115.3}, {"member": "H₂O₂ with NH₃, as an oxidant", "ωB97M-V": 87.3, "PBE0-D3(BJ)": 77.0, "r²SCAN-D4": 51.4, "LC-ωPBE-D3(BJ)": 114.4, "ωB97M-V in C-PCM": 94.0}, {"member": "H₂O₂ with HCl, as an oxidant", "ωB97M-V": 142.0, "PBE0-D3(BJ)": 128.1, "r²SCAN-D4": 96.0, "LC-ωPBE-D3(BJ)": 162.4, "ωB97M-V in C-PCM": 154.1}, {"member": "peracetic acid with HF, as an oxidant", "ωB97M-V": 119.1, "PBE0-D3(BJ)": 108.1, "r²SCAN-D4": 81.5, "LC-ωPBE-D3(BJ)": 137.1, "ωB97M-V in C-PCM": 123.5}, {"member": "H₂SO₅, as an oxidant", "ωB97M-V": 136.0, "PBE0-D3(BJ)": 114.6, "r²SCAN-D4": 81.7, "LC-ωPBE-D3(BJ)": 155.6, "ωB97M-V in C-PCM": 143.9}, {"member": "HOCl, as an oxidant", "ωB97M-V": 107.3, "PBE0-D3(BJ)": 91.4, "r²SCAN-D4": 67.0, "LC-ωPBE-D3(BJ)": 123.7, "CCSD(T)": 112.4, "ωB97M-V in C-PCM": 119.3}, {"member": "ClO⁻, as an oxidant", "ωB97M-V": 55.6, "PBE0-D3(BJ)": 52.1, "r²SCAN-D4": 37.8, "LC-ωPBE-D3(BJ)": 77.2, "CCSD(T)": 56.3, "ωB97M-V in C-PCM": 57.0}, {"member": "Cl₂, as an oxidant", "ωB97M-V": 99.1, "PBE0-D3(BJ)": 77.7, "r²SCAN-D4": 66.3, "LC-ωPBE-D3(BJ)": 112.3, "CCSD(T)": 99.0, "ωB97M-V in C-PCM": 104.4}]}, {"quantity": "the free energy of the whole reaction with the neutral reagent, between separate molecules with no explicit water at 25 °C, in kJ/mol", "methods_and_checks": ["Each cluster is a free molecule, whose name gives the bond that breaks after a dash, or as atoms 1 and 2 of its SMILES, and one step's rate isn't a film's etch rate. The functionals' values are def2-TZVPD single points by PySCF 2.15.1, in SMD water unless another continuum is named, on B3LYP-D4's structures, which a learned potential proposed, and with B3LYP-D4's vibrations. Any CCSD(T) is Psi4 1.11's DLPNO, with MP2's correction to the basis limit and ωB97M-V's solvation. The separate reactants are the cluster alone, and the etchant with its waters, each at 1 mol/L but for water, which is pure.", "Against eight measured equilibria, ωB97M-V's net reactions are 28 kJ/mol (109%) too favourable for the four in which HF replaces a borate's OH, and 6 (47%) off on average for the rest.", {"for": ["HF"], "about": "Against the NBS tables (Wagman et al., J. Phys. Chem. Ref. Data 11, Suppl. 2, 1982), ωB97M-V in SMD hydrates a lone HF 14 kJ/mol (43%) too weakly, and a water 4 kJ/mol (16%) too strongly, which by itself makes the side with HF too high."}], "members": [{"member": "water", "ωB97M-V": -60.4, "PBE0-D3(BJ)": -39.5, "r²SCAN-D4": -52.9, "LC-ωPBE-D3(BJ)": -45.9, "CCSD(T)": -53.1, "ωB97M-V in C-PCM": -64.4}, {"member": "HF", "ωB97M-V": -92.4, "PBE0-D3(BJ)": -68.5, "r²SCAN-D4": -85.0, "LC-ωPBE-D3(BJ)": -76.4, "CCSD(T)": -84.6, "ωB97M-V in C-PCM": -93.7}, {"member": "H₃PO₄", "ωB97M-V": -58.4, "PBE0-D3(BJ)": -37.0, "r²SCAN-D4": -47.1, "LC-ωPBE-D3(BJ)": -47.7, "CCSD(T)": -52.7, "ωB97M-V in C-PCM": -60.2}, {"member": "HCl", "ωB97M-V": -77.0, "PBE0-D3(BJ)": -60.8, "r²SCAN-D4": -67.9, "LC-ωPBE-D3(BJ)": -63.6, "CCSD(T)": -71.3, "ωB97M-V in C-PCM": -74.8}, {"member": "NH₃", "ωB97M-V": -24.6, "PBE0-D3(BJ)": -5.9, "r²SCAN-D4": -13.9, "LC-ωPBE-D3(BJ)": -13.6, "CCSD(T)": -18.1, "ωB97M-V in C-PCM": -23.6}, {"member": "H₂O₂, as an oxidant", "ωB97M-V": -477.9, "PBE0-D3(BJ)": -451.6, "r²SCAN-D4": -464.6, "LC-ωPBE-D3(BJ)": -467.2, "CCSD(T)": -485.8, "ωB97M-V in C-PCM": -480.0}, {"member": "peracetic acid, as an oxidant", "ωB97M-V": -481.3, "PBE0-D3(BJ)": -452.6, "r²SCAN-D4": -458.5, "LC-ωPBE-D3(BJ)": -471.6, "CCSD(T)": -486.4, "ωB97M-V in C-PCM": -481.4}, {"member": "H₂SO₅, as an oxidant", "ωB97M-V": -500.1, "PBE0-D3(BJ)": -473.7, "r²SCAN-D4": -479.2, "LC-ωPBE-D3(BJ)": -492.9, "CCSD(T)": -505.6, "ωB97M-V in C-PCM": -501.2}, {"member": "HOCl, as an oxidant", "ωB97M-V": -393.1, "PBE0-D3(BJ)": -368.1, "r²SCAN-D4": -383.0, "LC-ωPBE-D3(BJ)": -386.4, "CCSD(T)": -395.2, "ωB97M-V in C-PCM": -398.0}, {"member": "Cl₂, as an oxidant", "ωB97M-V": -348.5, "PBE0-D3(BJ)": -331.0, "r²SCAN-D4": -340.9, "LC-ωPBE-D3(BJ)": -343.5, "CCSD(T)": -345.4, "ωB97M-V in C-PCM": -345.9}], "agreement": {"margin": 4.0, "all methods": {"on_each_member's_sign": {"agree": 10, "disagree": 0}, "on_each_pair's_order": {"agree": 43, "disagree": 1, "too_close_to_tell": 1}}, "PBE0-D3(BJ) against ωB97M-V": {"on_each_member's_sign": {"agree": 10, "disagree": 0}, "on_each_pair's_order": {"agree": 43, "disagree": 0, "too_close_to_tell": 2}, "mean_difference": 22.5, "mean_absolute_difference_as_percent_of_the_mean_size": 9.0, "mean_absolute_difference_in_changes_between_members_as_percent_of_their_mean_size": 2.2}, "r²SCAN-D4 against ωB97M-V": {"on_each_member's_sign": {"agree": 10, "disagree": 0}, "on_each_pair's_order": {"agree": 43, "disagree": 0, "too_close_to_tell": 2}, "mean_difference": 12.1, "mean_absolute_difference_as_percent_of_the_mean_size": 4.8, "mean_absolute_difference_in_changes_between_members_as_percent_of_their_mean_size": 2.5}, "LC-ωPBE-D3(BJ) against ωB97M-V": {"on_each_member's_sign": {"agree": 10, "disagree": 0}, "on_each_pair's_order": {"agree": 43, "disagree": 0, "too_close_to_tell": 2}, "mean_difference": 10.5, "mean_absolute_difference_as_percent_of_the_mean_size": 4.2, "mean_absolute_difference_in_changes_between_members_as_percent_of_their_mean_size": 1.8}, "CCSD(T) against ωB97M-V": {"on_each_member's_sign": {"agree": 10, "disagree": 0}, "on_each_pair's_order": {"agree": 43, "disagree": 0, "too_close_to_tell": 2}, "mean_difference": 1.55, "mean_absolute_difference_as_percent_of_the_mean_size": 2.3, "mean_absolute_difference_in_changes_between_members_as_percent_of_their_mean_size": 3.0}, "ωB97M-V in C-PCM against ωB97M-V": {"on_each_member's_sign": {"agree": 10, "disagree": 0}, "on_each_pair's_order": {"agree": 43, "disagree": 0, "too_close_to_tell": 2}, "mean_difference": -0.95, "mean_absolute_difference_as_percent_of_the_mean_size": 0.8, "mean_absolute_difference_in_changes_between_members_as_percent_of_their_mean_size": 1.3}}}]}